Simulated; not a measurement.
{"fragment": "CH3", "formula": "CH3", "covered_by": "CH3*, 14 in the cell, or 8.8 a nm²", "face": "MnP-type RhSi(011)", "about": "Part of a network of reactions for the thermal atomic layer deposition of RhSi on itself. The slab was cut from the crystal at rev-vdW-DF2's lattice (a = 5.570, b = 3.107, c = 6.393 Å), and is 7.0 Å thick, with its lowest 50% of atoms held and Si outermost. In rev-vdW-DF2 it had the lowest surface energy of 38 endings of 9 low-index faces that aren't polar, each in its smallest cell, at chemical potentials midway between those of the film's equilibria with its two neighbouring solids. In rev-vdW-DF2's tests of this slab with Cl, CO and an adatom, a finer k-mesh than the energies' moved an energy of adsorption by up to 0.02 eV (1.2%), and more held layers by 0.05 eV (3.8%), where the percentages are of those energies' mean size. The film is taken to be this form of the crystal, though it may grow in another, or be amorphous.", "method": "Plane-wave PAW DFT in our DFT code. rev-vdW-DF2 made the structures and vibrations, from starts that learned potentials proposed, and r²SCAN+rVV10, optB88-vdW and RPBE are single points on those structures. optB88-vdW is close kin to rev-vdW-DF2, so their agreement shows little. RPBE has no dispersion, so it binds large fragments too weakly, to the slab and to each other. A star marks what is adsorbed. Energies are electronic, with no zero-point energy unless they say so. PET-MAD ran with D3 dispersion. The slab is Rh48Si48, with its lowest 48 atoms held, in a cell of 1.58 nm² by 22.5 Å, with a dipole correction. Its k-mesh is 2×2 shifted for structures and 2×2 shifted for energies, which are extrapolated from a Gaussian smearing of 0.2 eV. Each energy had a search for lower electronic states. rev-vdW-DF2's also tested for a magnet, and the other methods have spin only where it found one. In a bond or a structure the slab's atoms are marked (s) and the layer's (l), and z is from the slab's highest atom under the layer alone. Atoms count as bonded within 1.22 times the sum of their covalent radii plus 0.1 Å, and hollows of different stacking aren't told apart. Wavenumbers are with the slab held still, so by the reduced mass the stretch of a bond to one of its atoms is too low, by up to about half where that atom is much the lighter. The layer is held still too, so the stretch of a heavy atom's bond to one of its light atoms can be several times too low. The layer's copies are spectators, and whatever the equation names is added to them. Every structure has that same count, which stay whole on the slab but are arranged anew, and its energy is taken against the layer alone, as its own search arranged it, which needn't be the lowest way. What is added can squeeze the spectators into the rest of a small cell, which can cost more than on a wide face at this coverage. Only a metal atom that is added, bare or in a complex, may bond to spectators, and not if one of its ligands is their like. Any other bond to one counts as another species, and so as another step. Whether such a layer would form, or last at a process's temperature, isn't tested here.", "the_layer_alone_in_rev-vdW-DF2": {"copies_by_their_bonds": {"C to 1 Si": 8, "C to 1 Rh": 4, "C to 2 Rh; H to 1 Rh": 1, "C to 2 Rh": 1}}, "known_errors": ["Against 9 binding energies of H, O and small molecules on Ru, Rh and Ir, derived from measurements, the mean absolute error was 0.33 eV (29% of the mean size) in rev-vdW-DF2, 0.49 (43%) in r²SCAN+rVV10, 0.33 (29%) in optB88-vdW and 0.29 (25%) in RPBE. In rev-vdW-DF2, all of them were too strong. RPBE's error is mostly that of NH₃ and two alkanes, which it binds too weakly or not at all. In rev-vdW-DF2, 7 differences between them of over 0.2 eV (0.61 on average) were 25% off, and 100% had the right sign. So rev-vdW-DF2 missed our pass mark (0.2 eV and 25%, with differences under 50% off and 85% right in sign). Trends between faces are barely tested. No measured case had a halogen, a precursor or a large ligand, or was on Mo or a compound.", "That check is of clean faces. Among spectators only two values were checked, water's binding among O on Ru and CO's barrier to burning among O on Rh (with 0.44 of a layer, against the measured 0.5), and the mean absolute error was 0.18 eV (20% of the mean size) in rev-vdW-DF2, 0.33 (37%) in r²SCAN+rVV10, 0.18 (21%) in optB88-vdW and 0.27 (30%) in RPBE. These are too few for a pass.", "A lower arrangement may exist. A fragment that is no step's reactant has seldom had such a start.", "Of 161 random states and tops on covered faces, a search twice as long from another seed found one lower by over 0.1 eV for 29 (18%), by 1.12 eV at most, and only a higher one for 25. It found one for 1 of the 2 that had none.", "In 14 random cases with no spin in the narrower cells, VASP's r²SCAN+rVV10 gave the saddles' heights over their two ends within 0.008 eV of this program's on average (1.0% of their mean size), and 0.04 eV at worst."], "search": "The learned potential PET-MAD relaxed 64 starts, and then 32 changes to the lowest. Some were set aside, as a spectator rose out of contact with the slab (6 starts); a spectator broke up (5 starts). Another learned potential relaxed the lowest again. DFT relaxed 6 of the proposed structures. The given state is from one that was taken from the path of a step.", "reaction": "CH3(g) → CH3*", "its_energy_eV": {"covered": {"rev-vdW-DF2": -1.41, "r²SCAN+rVV10": -1.33, "optB88-vdW": -1.34, "RPBE": -0.43, "range": "0.98 eV, 87% of their mean size (0.08 eV without RPBE)", "signs": "agree"}, "clean": {"rev-vdW-DF2": -2.63, "r²SCAN+rVV10": -2.59, "optB88-vdW": -2.62, "RPBE": -2.25}}, "rise_from_the_clean_face_eV": {"rev-vdW-DF2": 1.23, "r²SCAN+rVV10": 1.26, "optB88-vdW": 1.29, "RPBE": 1.82, "range": "0.59 eV, 42% of their mean size (0.06 eV without RPBE)", "signs": "agree"}, "in_rev-vdW-DF2": {"bonded": "C to 1 Rh", "bonded_on_the_clean_face": "C to 1 Si", "bonds_to_the_slab_Å": {"C1–Rh(s)": [2.17]}, "own_bonds_Å": {"C1–H2": 1.12, "C1–H3": 1.09, "C1–H4": 1.09}, "bader_charge_e": -0.2, "bader_charges_e": {"C1": -0.19, "H2": -0.04, "H3": 0.02, "H4": 0.0}, "work_function_eV": {"the_layer_alone": 4.25, "with_it": 4.21}, "wavenumbers_cm-1": "219 313 365 417 663 753 1182 1374 1429 2764 3083 3142", "to_the_nearest_spectators_Å": ["H3–H(l) 1.79", "H2–H(l) 1.89", "H4–H(l) 1.99"], "structure_Å": "C1 0.00 0.00 0.93; H2 0.43 -1.02 1.07; H3 -0.78 0.09 1.68; H4 0.79 0.71 1.16; Rh(s) -0.88 0.43 -1.01; H(l) -2.00 -1.04 2.37; H(l) -0.84 -2.41 1.20; H(l) 1.37 2.61 1.00"}, "run_times": ["a search for a fragment's layers with the learned potential PET-MAD (176 atoms): 6,219 s on 16 vCPUs (AMD EPYC).", "anneals by molecular dynamics, and relaxations with a learned potential, and not DFT (152 atoms): 90 s on one shared H100.", "relaxations with a learned potential, and not DFT, 2 runs (152 to 156 atoms): 1 to 2 s each on one shared H100.", "rev-vdW-DF2 relaxation of a slab in our DFT code, 11 runs (152 to 156 atoms): 120 to 687 s each on 16 vCPUs (AMD EPYC, Intel Xeon).", "rev-vdW-DF2 single point on a slab in our DFT code, with a search for lower electronic states, 5 runs (152 to 156 atoms): 75 to 871 s each on 16 vCPUs (AMD EPYC, Intel Xeon).", "a search for a fragment's poses with the learned potential PET-MAD (100 atoms): 172 s on 16 vCPUs (AMD EPYC).", "a search for a fragment's poses among spectators with the learned potential PET-MAD (156 atoms): 576 s on 16 vCPUs (AMD EPYC).", "r²SCAN+rVV10 single point on a slab in our DFT code, with a search for lower electronic states, 3 runs (152 to 156 atoms): 139 to 459 s each on 16 vCPUs (AMD EPYC, Intel Xeon).", "optB88-vdW single point on a slab in our DFT code, with a search for lower electronic states, 3 runs (152 to 156 atoms): 62 to 157 s each on 16 vCPUs (Intel Xeon).", "RPBE single point on a slab in our DFT code, with a search for lower electronic states, 3 runs (152 to 156 atoms): 28 to 52 s each on 16 vCPUs (AMD EPYC, Intel Xeon).", "rev-vdW-DF2 force constants of an adsorbate by finite differences in our DFT code (156 atoms): 1,157 s on 16 vCPUs (Intel Xeon)."]}